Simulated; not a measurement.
{"formula": "Nd4Ni7In8", "space_group": "Cmmm", "property": "Bader charges", "method": {"name": "r²SCAN, with Bader's analysis of the density", "program": "our DFT code", "known_error": "In our tests on ten compounds of lanthanides with 4f in the core, our DFT code's charge on the lanthanide was 0.03 to 0.08 e higher than VASP's, and no other element's differed by more."}, "notes": ["Sites are numbered by element in the order of the structure's list, and are given only where an element's atoms differ by 0.05 e or more.", "A Bader charge is not an oxidation state: in a salt it's usually smaller, and in an alloy it also counts how the atoms share the space.", "Our own script averages the atoms' charges, and gives any maximum of the density on a bond between two like atoms of a non-metal or metalloid to those atoms.", "Electrons between the atoms, as in an electride, count as an atom's unless the density has a maximum there.", "The remaining notes are on the crystal's structure and ground state.", "Nd is calculated as trivalent, with its 4f electrons held in the core, so their moment and levels are left out. Its PAW file is pslibrary's, regenerated with an added f projector that was set by agreement with VASP."], "values": {"mean_charges_e": {"Nd": 1.46, "Ni": -0.63, "In": -0.18}, "charges_of_unlike_sites_e": {"Nd1": 1.5, "Nd2": 1.54, "Nd3": 1.39, "Ni1": -0.41, "Ni2": -0.7, "Ni3": -0.53, "Ni4": -0.76, "In1": 0.1, "In2": -0.16, "In3": -0.18, "In4": -0.13, "In5": -0.34, "In6": -0.29, "In7": -0.09}, "mean_basin_volumes_Å3": {"Nd": 20.8, "Ni": 16.3, "In": 22.7}}, "structure": {"cell": {"a": 14.598, "b": 23.957, "c": 4.337}, "sites": [["Nd", "4g", 0.3164, 0, 0], ["Nd", "4j", 0, 0.105, 0.5], ["Nd", "8p", 0.1714, 0.3238, 0], ["Ni", "4h", 0.123, 0, 0.5], ["Ni", "8p", 0.1388, 0.1531, 0], ["Ni", "8p", 0.1447, 0.0539, 0], ["Ni", "8q", 0.0956, 0.4051, 0.5], ["In", "2a", 0, 0, 0], ["In", "2c", 0.5, 0, 0.5], ["In", "4i", 0, 0.2213, 0], ["In", "4i", 0, 0.4134, 0], ["In", "4j", 0, 0.3106, 0.5], ["In", "8q", 0.1587, 0.2158, 0.5], ["In", "8q", 0.225, 0.0937, 0.5]], "relaxed_in": "r²SCAN", "starting_structure": "a calculated one from the Materials Project"}, "ground_state": {"method": "r²SCAN", "program": "our DFT code", "energy_above_hull_meV_per_atom": 4, "magnetic_order_without_4f_moments": "none"}, "run_times": {"this_property": ["Our DFT code, r²SCAN single point with Bader charges (38 atoms, 144 k-points): 2.2 min on 16 vCPUs (Intel Xeon)."]}}